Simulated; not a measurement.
{"formula": "LuYO3", "space_group": "Pnma", "property": "spin–orbit splittings at the band edges", "method": {"name": "r²SCAN with spin–orbit coupling", "program": "dft", "known_error": "In our tests on 11 semiconductors with no atom heavier than tellurium, r²SCAN's split-off energies were typically 5% under the measured ones (in Carrier and Wei, arXiv:cond-mat/0403409), while its gaps are usually too narrow, and its spin splittings have had only one test against measurement (Sakano et al., arXiv:1205.3005)."}, "notes": ["The bands, and so the gap, were made self-consistent with spin–orbit coupling, with no atom moved.", "The crystal has an inversion, which with time reversal keeps every level twofold, so no band's spins are split.", "r²SCAN puts lutetium's filled 4f level too high, so it may form the valence top here or mix into it, where a real crystal's doesn't.", "The remaining notes are on the crystal's structure and ground state.", "The gap in r²SCAN is typically 20 to 30% too narrow, by our tests."], "caution": "The crystal's structure or ground state is in some doubt; see the notes after the results.", "values": {"r²SCAN_gap_without_the_coupling_eV": 4.97, "r²SCAN_gap_with_the_coupling_eV": 4.77, "valence_top_at": "Γ", "conduction_bottom_at": "Γ", "valence_spin_splitting_meV": 0, "valence_spin_splitting_coefficient_α_eV_Å": 0, "conduction_spin_splitting_meV": 0, "conduction_spin_splitting_coefficient_α_eV_Å": 0}, "structure": {"cell": {"a": 5.854, "b": 8.254, "c": 5.576}, "sites": [["Lu", "4a", 0, 0, 0], ["Y", "4c", 0.0571, 0.25, 0.4789], ["O", "4c", 0.4251, 0.25, 0.6464], ["O", "8d", 0.1904, 0.578, 0.6867]], "relaxed_in": "r²SCAN", "starting_structure": "a calculated one from the Alexandria database"}, "ground_state": {"method": "r²SCAN", "program": "dft", "energy_above_hull_meV_per_atom": 74, "magnetic_order": "none"}, "notes_on_the_results": {"notes": ["Without the coupling, neither edge is a threefold level that lies clear of the other bands, so no split-off energy is given.", "The remaining notes are on the crystal's structure and ground state.", "Another structure of this formula, one built by analogy with a form of TmYO₃, in space group C2, lies 72 meV per atom below the crystal."]}, "run_times": {"this_property": ["r²SCAN+SOC single point with band energies (20 atoms, 36 k-points, with a search for the band edges over many further k-points): 21 s on 16 vCPUs (AMD EPYC)."]}}